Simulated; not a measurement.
{"material": "Pt₃Ga on GaN(000-1)", "family": "contacts to nitride semiconductors", "design": {"semiconductor": "GaN", "face": "(000-1)", "contact": "Pt3Ga"}, "name": "Pt₃Ga on GaN(000-1)", "semiconductor": "GaN", "semiconductor_face": "(000-1)", "contact": "Pt3Ga", "contact_structure": "relaxed from COD 1523390", "contact_space_group": "P4/mbm", "spin": "none, so any magnetic order is left out", "terminating_element": null, "segregated_element": null, "method": "Periodic cells of alternating semiconductor and contact, each with two interfaces and its own orientation of the contact, which takes the strain. The learned potential PET-MAD chose each cell's endings and arrangement. Our DFT code then relaxed all but the semiconductor's middle in r²SCAN (PAW, 480 eV). A barrier joins r²SCAN's Fermi level to the bulk's HSE06 band edges through the electrostatic potential in that middle, with spin–orbit coupling in the valence edge. It is the named face's, and the interface energy is the mean of that face's and the opposite one's. The interface energy is against the bulk semiconductor and the strained contact, whose strain energy is the learned potential's, at the chemical potentials given, which are in the middle of any range that is left free, and against the pure element for any added atoms. That with no reservoir has each cell at the potentials that favour it least, of those that the two crystals allow. A relaxation has settled once its forces are under 0.12 eV/Å and the next step promises under 0.03 eV, or once they are under 0.35 eV/Å and two steps have gained under 0.03 eV.", "check_against_measurements": {"summary": "This method failed its comparison with measurements on such contacts. Against published electron barriers of 13 contacts on GaN and AlN, it was 1.16 eV off (root mean square), though studies of n-type and p-type layers differ by more than that among themselves. Within one study, the difference between two contacts was 1.00 eV off, which is worse than the 0.42 eV of predicting none. AlGaN₂, BN, most compounds and interface energies are unchecked. That comparison came before the search was made to favour stoichiometric faces, and a rerun of most of its cases was still worse than predicting none. The calculated gaps of GaN and AlN are 3.15 and 5.61 eV, against a measured 3.43 (Liu et al., MRS Proceedings) and 6.02 (Physical Review B 82, 075208, 2010). So these values are this method's, and aren't known to be a real contact's.", "properties": {}}, "notes": ["with one cell, the barrier is that of the arrangement found, and another search could give a different one", "on this polar face the barrier is rough, as the potential's slope in the semiconductor's middle is followed in a straight line to the face", "every interface is clean and at 0 K; the search lets the outer 3 to 4 Å of each crystal mix, which for a reactive metal can take up most or all of the contact, as that may be only 11 Å thick", "the search is short and can miss the lowest arrangement, and the barriers have no image lowering or band bending", "the k-mesh is shifted to leave out the zone's centre, so states at a band's very edge aren't sampled; a negative barrier means that the Fermi level lies in the band, and its size is rough", "VASP supplied the band edges' small steps from the k-mesh to the true extrema, and the spin–orbit shift", "in choosing the cells, any more or less N than a stoichiometric face has was priced at whichever end of the semiconductor's range of chemical potentials favours it least", "the search could add or remove outer atoms, so the element that meets the contact needn't be the one that usually ends this face"], "electron_barrier_eV": 2.1, "hole_barrier_eV": 1.05, "hse06_band_gap_eV": 3.15, "interface_energy_J_per_m2": 0.79, "interface_energy_with_no_reservoir_J_per_m2": 1.19, "values_are": "means over the cells", "cells_without_a_result": 0, "barrier_standard_error_eV": 0.27, "barrier_standard_error_is": "from the 0.27 eV by which such a contact's cells usually scatter", "chemical_potentials_against_the_elements_eV": {"Ga": -0.65, "N": -0.65, "Pt": -0.42}, "cells": [{"contact_face": "(101)", "contact_strains_percent": [0.4, -0.7], "area_angstrom2": 52.8, "formula": "Ga64N48Pt36", "electron_barrier_eV": 2.1, "hole_barrier_eV": 1.05, "interface_energy_J_per_m2": 0.79, "rough_electron_barrier_at_the_opposite_face_eV": 1.52, "k_mesh": [6, 4, 1], "largest_force_eV_per_angstrom": 0.078, "relaxation_settled": true, "thickest_mixed_layer_angstrom": 0.0, "contact_atoms": 48, "contact_atoms_over_3.6_angstrom_from_the_semiconductors": 34, "structure_from_the_learned_potential": {"lattice_angstrom": [[4.783, 2.761, 0.0], [-4.783, 8.284, 0.0], [-1.607, -0.835, 36.537]], "species": ["Pt", "Pt", "Pt", "Pt", "Pt", "Ga", "Ga", "Pt", "Ga", "Ga", "Pt", "Pt", "Pt", "Pt", "Pt", "Pt", "Ga", "Ga", "Ga", "Ga", "Ga", "Ga", "N", "N", "N", "N", "N", "N", "Ga", "Ga", "Ga", "Ga", "Ga", "Ga", "N", "N", "N", "N", "N", "N", "Ga", "Ga", "Ga", "Ga", "Ga", "Ga", "N", "N", "N", "N", "N", "N", "Ga", "Ga", "Ga", "Ga", "Ga", "Ga", "N", "N", "N", "N", "N", "N", "Ga", "Ga", "Ga", "Ga", "Ga", "Ga", "N", "N", "N", "N", "N", "N", "Ga", "Ga", "Ga", "Ga", "Ga", "Ga", "N", "N", "N", "N", "N", "N", "Ga", "Ga", "Ga", "Ga", "Ga", "Ga", "N", "N", "N", "N", "N", "N", "Ga", "Ga", "Ga", "Ga", "Ga", "Ga", "N", "N", "N", "N", "N", "N", "Ga", "Ga", "Ga", "Ga", "Pt", "Pt", "Pt", "Pt", "Pt", "Pt", "Ga", "Ga", "Pt", "Ga", "Pt", "Pt", "Pt", "Pt", "Ga", "Pt", "Pt", "Ga", "Pt", "Pt", "Pt", "Pt", "Ga", "Pt", "Pt", "Ga", "Pt", "Pt", "Pt", "Pt", "Ga", "Pt"], "cartesian_positions_angstrom": [[1.71, 4.048, -15.718], [-0.908, 5.006, -15.536], [3.848, 2.293, -15.496], [-0.679, 7.763, -15.502], [-3.188, 6.6, -15.49], [-3.091, 9.194, -15.452], [1.58, 6.56, -15.361], [-0.426, 2.246, -15.376], [0.001, 9.211, -13.336], [0.009, 3.774, -13.361], [2.136, 2.471, -13.195], [2.603, 5.196, -13.163], [-2.202, 7.97, -13.124], [0.013, 6.273, -13.126], [-2.547, 5.211, -13.114], [-0.008, 0.668, -13.095], [1.622, 2.729, -10.755], [3.157, 5.508, -10.733], [-1.629, 8.271, -10.713], [0.011, 5.56, -10.72], [-3.16, 5.491, -10.708], [0.011, 0.028, -10.704], [0.002, 3.679, -10.133], [0.002, 9.195, -10.111], [3.183, 3.678, -10.041], [-1.593, 6.44, -10.028], [1.597, 0.922, -10.005], [1.598, 6.436, -10.006], [0.001, 3.677, -8.142], [-0.0, 9.2, -8.126], [3.186, 3.678, -8.096], [-1.593, 6.439, -8.084], [1.595, 0.921, -8.075], [1.597, 6.438, -8.074], [-0.003, 11.034, -7.463], [-1.582, 2.758, -7.463], [-0.001, 5.507, -7.463], [1.586, 2.767, -7.461], [1.587, 8.286, -7.46], [-1.587, 8.283, -7.458], [1.592, 8.285, -5.508], [-1.59, 8.285, -5.507], [3.195, 5.523, -5.511], [-0.0, 5.516, -5.51], [-0.002, -0.005, -5.51], [1.592, 2.764, -5.51], [0.001, 9.203, -4.866], [-3.19, 9.203, -4.874], [1.594, 6.44, -4.874], [-1.594, 6.442, -4.872], [3.188, 3.681, -4.872], [0.001, 3.68, -4.866], [0.0, 9.204, -2.917], [-3.188, 9.204, -2.917], [1.594, 6.443, -2.917], [-1.594, 6.443, -2.917], [3.188, 3.682, -2.917], [0.0, 3.682, -2.917], [1.594, 8.284, -2.277], [-1.594, 8.284, -2.277], [3.188, 5.522, -2.277], [0.0, 5.522, -2.277], [0.0, 0.0, -2.277], [1.594, 2.761, -2.277], [1.594, 8.284, -0.32], [-1.594, 8.284, -0.32], [3.188, 5.522, -0.32], [0.0, 5.522, -0.32], [0.0, 0.0, -0.32], [1.594, 2.761, -0.32], [0.0, 9.204, 0.32], [-3.188, 9.204, 0.32], [1.594, 6.443, 0.32], [-1.594, 6.443, 0.32], [3.188, 3.682, 0.32], [0.0, 3.682, 0.32], [0.0, 9.204, 2.277], [-3.188, 9.204, 2.277], [1.594, 6.443, 2.277], [-1.594, 6.443, 2.277], [3.188, 3.682, 2.277], [0.0, 3.682, 2.277], [1.594, 8.284, 2.917], [-1.594, 8.284, 2.917], [3.188, 5.522, 2.917], [0.0, 5.522, 2.917], [0.0, 0.0, 2.917], [1.594, 2.761, 2.917], [1.596, 8.286, 4.876], [-1.593, 8.287, 4.867], [3.189, 5.525, 4.868], [-0.001, 5.526, 4.866], [0.002, 0.004, 4.865], [1.594, 2.763, 4.878], [-0.007, 9.212, 5.5], [-3.187, 9.196, 5.507], [1.593, 6.435, 5.505], [-1.587, 6.451, 5.506], [3.197, 3.687, 5.501], [-0.009, 3.691, 5.504], [0.063, 9.178, 7.453], [3.133, 3.645, 7.456], [0.056, 3.656, 7.46], [1.588, 6.513, 7.461], [-1.652, 6.415, 7.463], [1.592, 0.99, 7.466], [1.591, 2.767, 8.08], [-3.189, 5.526, 8.086], [3.184, 5.521, 8.072], [-1.586, 8.293, 8.084], [-0.002, 11.043, 8.087], [-0.006, 5.527, 8.091], [3.17, 5.501, 9.938], [-1.553, 8.319, 9.957], [-0.038, 5.532, 9.965], [-4.752, 8.292, 9.962], [-3.142, 8.572, 11.791], [-0.708, 4.046, 11.831], [1.575, 5.661, 11.846], [3.819, 4.043, 11.838], [-0.978, 6.836, 11.871], [-0.531, 9.546, 11.903], [1.599, 8.207, 12.083], [1.581, 2.803, 12.078], [-2.783, 6.973, 14.073], [0.033, 5.438, 14.173], [0.002, 2.703, 14.194], [-2.29, 9.691, 14.213], [2.325, 4.209, 14.231], [-2.336, 4.215, 14.248], [4.679, 2.817, 14.26], [-0.155, 7.958, 14.424], [-1.41, 5.928, 16.254], [-1.523, 2.722, 16.44], [0.769, 9.636, 16.522], [0.827, 1.37, 16.464], [3.169, 2.839, 16.499], [0.721, 4.178, 16.514], [-1.597, 8.434, 16.584], [1.19, 6.913, 16.745], [-1.238, 4.25, 18.512], [1.553, 2.729, 18.685], [-0.756, 6.988, 18.739], [-3.222, 8.31, 18.773], [-0.883, 9.794, 18.788], [-0.808, 1.526, 18.731], [1.483, 8.446, 18.824], [1.353, 5.232, 19.0]]}, "structure_relaxed_in_r2scan": {"lattice_angstrom": [[4.783, 2.761, 0.0], [-4.783, 8.284, 0.0], [-1.598, -0.837, 36.514]], "species": ["Pt", "Pt", "Pt", "Pt", "Pt", "Ga", "Ga", "Pt", "Ga", "Ga", "Pt", "Pt", "Pt", "Pt", "Pt", "Pt", "Ga", "Ga", "Ga", "Ga", "Ga", "Ga", "N", "N", "N", "N", "N", "N", "Ga", "Ga", "Ga", "Ga", "Ga", "Ga", "N", "N", "N", "N", "N", "N", "Ga", "Ga", "Ga", "Ga", "Ga", "Ga", "N", "N", "N", "N", "N", "N", "Ga", "Ga", "Ga", "Ga", "Ga", "Ga", "N", "N", "N", "N", "N", "N", "Ga", "Ga", "Ga", "Ga", "Ga", "Ga", "N", "N", "N", "N", "N", "N", "Ga", "Ga", "Ga", "Ga", "Ga", "Ga", "N", "N", "N", "N", "N", "N", "Ga", "Ga", "Ga", "Ga", "Ga", "Ga", "N", "N", "N", "N", "N", "N", "Ga", "Ga", "Ga", "Ga", "Ga", "Ga", "N", "N", "N", "N", "N", "N", "Ga", "Ga", "Ga", "Ga", "Pt", "Pt", "Pt", "Pt", "Pt", "Pt", "Ga", "Ga", "Pt", "Ga", "Pt", "Pt", "Pt", "Pt", "Ga", "Pt", "Pt", "Ga", "Pt", "Pt", "Pt", "Pt", "Ga", "Pt", "Pt", "Ga", "Pt", "Pt", "Pt", "Pt", "Ga", "Pt"], "cartesian_positions_angstrom": [[1.724, 4.084, -15.771], [-0.88, 5.044, -15.52], [3.884, 2.342, -15.473], [-0.674, 7.79, -15.461], [-3.178, 6.619, -15.479], [-3.082, 9.215, -15.528], [1.574, 6.595, -15.407], [-0.392, 2.278, -15.323], [0.015, 9.202, -13.32], [0.003, 3.783, -13.326], [2.108, 2.489, -13.212], [2.604, 5.22, -13.176], [-2.194, 7.996, -13.142], [0.062, 6.253, -13.131], [-2.556, 5.222, -13.119], [0.035, 0.638, -13.087], [1.614, 2.719, -10.757], [3.143, 5.501, -10.736], [-1.641, 8.263, -10.719], [0.01, 5.55, -10.715], [-3.171, 5.479, -10.705], [0.004, 0.015, -10.69], [-0.006, 3.669, -10.14], [-0.007, 9.184, -10.116], [3.176, 3.669, -10.051], [-1.598, 6.431, -10.042], [1.59, 0.917, -10.0], [1.593, 6.43, -9.994], [-0.003, 3.672, -8.142], [-0.004, 9.194, -8.123], [3.182, 3.675, -8.093], [-1.596, 6.435, -8.083], [1.592, 0.918, -8.07], [1.594, 6.434, -8.066], [-0.008, 11.029, -7.467], [-1.584, 2.754, -7.465], [-0.006, 5.502, -7.465], [1.582, 2.765, -7.464], [1.585, 8.284, -7.461], [-1.589, 8.277, -7.461], [1.589, 8.283, -5.504], [-1.592, 8.281, -5.504], [3.194, 5.519, -5.507], [-0.003, 5.512, -5.507], [-0.004, -0.008, -5.508], [1.588, 2.763, -5.507], [-0.001, 9.202, -4.869], [-3.191, 9.202, -4.879], [1.593, 6.438, -4.88], [-1.595, 6.439, -4.875], [3.187, 3.678, -4.876], [-0.001, 3.678, -4.868], [0.0, 9.204, -2.917], [-3.188, 9.204, -2.917], [1.594, 6.443, -2.917], [-1.594, 6.443, -2.917], [3.188, 3.682, -2.917], [0.0, 3.682, -2.917], [1.594, 8.284, -2.277], [-1.594, 8.284, -2.277], [3.188, 5.522, -2.277], [0.0, 5.522, -2.277], [0.0, 0.0, -2.277], [1.594, 2.761, -2.277], [1.594, 8.284, -0.32], [-1.594, 8.284, -0.32], [3.188, 5.522, -0.32], [0.0, 5.522, -0.32], [0.0, 0.0, -0.32], [1.594, 2.761, -0.32], [0.0, 9.204, 0.32], [-3.188, 9.204, 0.32], [1.594, 6.443, 0.32], [-1.594, 6.443, 0.32], [3.188, 3.682, 0.32], [0.0, 3.682, 0.32], [0.0, 9.204, 2.277], [-3.188, 9.204, 2.277], [1.594, 6.443, 2.277], [-1.594, 6.443, 2.277], [3.188, 3.682, 2.277], [0.0, 3.682, 2.277], [1.594, 8.284, 2.917], [-1.594, 8.284, 2.917], [3.188, 5.522, 2.917], [0.0, 5.522, 2.917], [0.0, 0.0, 2.917], [1.594, 2.761, 2.917], [1.594, 8.284, 4.878], [-1.596, 8.285, 4.872], [3.187, 5.523, 4.873], [-0.002, 5.524, 4.87], [0.0, 0.001, 4.869], [1.592, 2.761, 4.879], [-0.007, 9.21, 5.503], [-3.189, 9.196, 5.51], [1.591, 6.435, 5.507], [-1.588, 6.449, 5.507], [3.196, 3.685, 5.502], [-0.008, 3.689, 5.507], [0.061, 9.176, 7.459], [3.13, 3.642, 7.458], [0.056, 3.653, 7.466], [1.586, 6.512, 7.466], [-1.654, 6.413, 7.466], [1.592, 0.989, 7.472], [1.591, 2.764, 8.099], [-3.19, 5.525, 8.1], [3.183, 5.519, 8.073], [-1.587, 8.29, 8.09], [-0.005, 11.043, 8.1], [-0.009, 5.525, 8.104], [3.165, 5.498, 9.932], [-1.548, 8.309, 9.958], [-0.043, 5.528, 9.973], [-4.77, 8.283, 9.969], [-3.142, 8.582, 11.774], [-0.71, 4.052, 11.837], [1.578, 5.667, 11.829], [3.855, 4.072, 11.851], [-0.939, 6.854, 11.893], [-0.533, 9.554, 11.903], [1.607, 8.211, 12.03], [1.581, 2.816, 12.045], [-2.822, 6.957, 14.045], [0.006, 5.424, 14.109], [-0.024, 2.675, 14.243], [-2.336, 9.667, 14.223], [2.283, 4.203, 14.213], [-2.364, 4.19, 14.253], [4.649, 2.809, 14.22], [-0.174, 7.942, 14.525], [-1.39, 5.926, 16.214], [-1.516, 2.713, 16.399], [0.827, 9.682, 16.528], [0.862, 1.4, 16.519], [3.209, 2.852, 16.469], [0.768, 4.191, 16.527], [-1.614, 8.44, 16.579], [1.21, 6.925, 16.793], [-1.222, 4.234, 18.462], [1.597, 2.727, 18.681], [-0.789, 6.962, 18.741], [-3.21, 8.315, 18.806], [-0.857, 9.757, 18.748], [-0.835, 1.484, 18.734], [1.506, 8.452, 18.848], [1.381, 5.25, 19.024]]}}], "notes_on_the_results": {"notes": ["the search could add or remove atoms at the chemical potentials given, as if from a reservoir, and the interface energy includes what that gained; had the two crystals been their only source, with pure elements left over, the same cells would give 1.19 J/m², or less if those elements reacted in turn"]}, "run_times": ["structure search with the learned potential PET-MAD (148 atoms): 490 s on 16 vCPUs (Intel Xeon).", "r²SCAN relaxation in our DFT code (148 atoms): 132 s on 16 vCPUs (Intel Xeon).", "r²SCAN single point in our DFT code (148 atoms): 1,233 s on 16 vCPUs (Intel Xeon)."]}